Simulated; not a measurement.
{"formula": "Y2SnN", "space_group": "R-3m", "property": "relaxed structure and formation energy", "method": {"name": "r²SCAN", "program": "dft", "known_error": "On compounds other than oxides and halides in our tests, it missed measured formation enthalpies by 0.06 eV per atom and volumes by 1.6% on average. Its competing phases and elements may have used any of our builds. Put on one zero, their energies agreed within 0.13 meV per atom in nine of ten, but about one magnetic run in fifty ended in another state."}, "notes": ["A learned potential took the relaxation's first steps, and DFT finished it. No distortion of lower symmetry was looked for, except any that an order of spins or orbitals brings, so the crystal may be unstable against one.", "The values with spin–orbit coupling rest on a further run, with no atom moved. All the others leave it out.", "The hull is built from a list of measured and predicted phases of these elements, in the same method. Most of those were relaxed by a learned potential and then loosely by DFT, which in a few left the potential's cell as it was.", "In our tests the cohesive energies of 22 transition metals missed by 0.4 eV per atom on average, and a compound carries its elements' errors in proportion.", "The states at the Fermi level are averaged over about 0.1 eV.", "The formation energy is relative to hcp Y (ferromagnetic in r²SCAN, unlike the real metal; the moments lower that metal by about 40 meV per Y atom), grey Sn and N₂ molecules.", "Our list of phases has no other structure of this formula, so none was compared."], "values": {"formation_energy_eV_per_atom": -1.295, "energy_above_hull_meV_per_atom": 111, "cohesive_energy_eV_per_atom": 5.37, "band_gap_eV": 0.0, "states_at_fermi_level_per_eV_per_atom": 0.27, "unenhanced_sommerfeld_coefficient_mJ_per_K2_per_mol_of_atoms": 0.63, "density_g_per_cm3": 6.2, "volume_Å3_per_atom": 20.78, "magnetic_order": "none", "formation_energy_with_spin_orbit_eV_per_atom": -1.296, "band_gap_with_spin_orbit_eV": 0.0, "states_at_fermi_level_with_spin_orbit_per_eV_per_atom": 0.27, "dimensions_of_bonding": 3, "is_polar": false, "nearest_neighbours_Å": {"Y–N": 2.43, "Y–Sn": 3.23}, "neighbours": {"Y": "3 N at 2.43 Å, 3 Sn at 3.23 Å and 9 Y (3 at 3.33 and 6 at 3.55 Å)", "Sn": "6 Y at 3.23 Å and 6 Sn at 3.55 Å [cuboctahedron]", "N": "6 Y at 2.43 Å [NY₆ octahedron, angles 86 to 94°]"}, "lowest_mixture_of_other_formulas": [{"formula": "YN", "space_group": "Fm-3m", "share_of_atoms": 0.5, "formation_energy_eV_per_atom": -1.959, "structure_is_from": "the Materials Project"}, {"formula": "YSn", "space_group": "Cmcm", "share_of_atoms": 0.5, "formation_energy_eV_per_atom": -0.853, "structure_is_by_analogy": true}], "energy_above_that_mixture_meV_per_atom": 111}, "structure": {"cell": {"a": 3.548, "c": 22.874}, "sites": [["Y", "6c", 0, 0, 0.2241], ["Sn", "3a", 0, 0, 0], ["N", "3b", 0, 0, 0.5]], "relaxed_in": "r²SCAN", "before_relaxation": {"source": "a calculated one from the Alexandria database", "space_group": "R-3m", "cell": {"a": 3.549, "c": 23.146}, "sites": [["Y", "6c", 0, 0, 0.2237], ["Sn", "3a", 0, 0, 0], ["N", "3b", 0, 0, 0.5]]}}, "notes_on_the_results": {"notes": ["Through its 3 N, Y shares edges with 3 Y, and corners with 9 Y (Y–N–Y 94 to 180°). That count leaves out Sn.", "No lower state came from starting with parallel spins."]}, "run_times": {"relaxation_and_ground_state": ["The learned potential PET-MAD, first guess at the structure, which DFT may not use (4 atoms): 13 s on 4 vCPUs (AMD EPYC).", "r²SCAN single point, 4 runs (4 atoms): from 4 s (121 k-points, spin-polarised) to 9 s (400 k-points, spin-polarised, light settings) on 4 vCPUs, summing to 22 s.", "r²SCAN relaxation (4 atoms, 512 k-points, 4 steps): 9 s on 4 vCPUs (Intel Xeon).", "r²SCAN relaxation (4 atoms, 2,700 k-points, 5 steps): 12 s on 16 vCPUs (Intel Xeon).", "r²SCAN single point with band energies (4 atoms, 578 k-points, bands at 267 k-points): 7 s on 4 vCPUs (AMD EPYC).", "r²SCAN single point with density of states (4 atoms, 2,048 k-points): 10 s on 4 vCPUs (AMD EPYC).", "r²SCAN+SOC single point with density of states (4 atoms, 2,048 k-points): 15 s on 16 vCPUs (Intel Xeon).", "Together these used 11 vCPU-minutes."]}}